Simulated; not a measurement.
{"formula": "YbCrSb3", "space_group": "Pbcm", "property": "Mössbauer parameters", "of": {"nucleus": "121Sb"}, "method": {"name": "r²SCAN", "program": "dft", "known_error": "In our tests its isomer shifts missed 16 measured ones by 0.5 mm/s on average, and its quadrupole couplings missed 83 measured ones of various elements, three of them Sb's, by 10% in the median."}, "notes": ["The parameters are for atoms at rest. Velocities are for the γ ray of 37.13 keV. The coupling is eQVzz, for the ground level's tabulated quadrupole moment Q of −543 mb (Stone, IAEA, INDC(NDS)-0833, 2021). A site's number counts its element's sites in the structure's order.", "The hyperfine field rests on the calculated magnetic order, leaves out its orbital and dipolar parts, and isn't given as a value. At Sb in Pd₂MnSb it was 15% too large (Phys. Rev. C 13, OSTI 7362589).", "The isomer shift is against InSb, from the density at the nucleus by a straight line that is fitted to the measured shifts of 16 sites. In our tests that line put InSb itself at +0.47 mm/s, and not at zero. How well it ranks similar crystals hasn't been tested.", "Spin–orbit coupling is left out, which can move the gradients at and beside Yb and Sb. In our tests it moved some heavy elements' by next to nothing, and Bi's in Bi₂Se₃ by over half.", "The gradients are those of the magnetic state, whose order, uneven filling of the orbitals or slight distortion can give a site a gradient or an asymmetry that the structure's symmetry forbids.", "Where the asymmetry is near 1, the signs and Vzz's axis say little.", "The remaining notes are on the crystal's structure and ground state.", "r²SCAN binds trivalent Yb too weakly, by about 0.6 eV for each Yb atom beyond its usual error, and divalent YbCl₂ by 0.4, in our tests against measurement. r²SCAN puts the magnetic metals Cr, Fe and Co too low in energy beside many of their compounds, so one that has been made can seem unstable, most of all where that element is among its competing phases.", "r²SCAN can give a metal moments that are too large, or that the real one lacks, and can choose the wrong order."], "caution": "The crystal's structure or ground state is in some doubt; see the notes after the results.", "values": {"sites": {"Sb1": {"isomer_shift_mm_per_s": -1.1, "quadrupole_coupling_mm_per_s": 17.08, "Vzz_1e21_V_per_m2": -39.0, "asymmetry": 0.06, "Vzz_axis": "along a", "contact_hyperfine_field_T": null}, "Sb2": {"isomer_shift_mm_per_s": 0.1, "quadrupole_coupling_mm_per_s": -13.15, "Vzz_1e21_V_per_m2": 30.0, "asymmetry": 0.07, "Vzz_axis": "towards a neighbouring Sb", "contact_hyperfine_field_T": null}, "Sb3": {"isomer_shift_mm_per_s": -0.41, "quadrupole_coupling_mm_per_s": -6.47, "Vzz_1e21_V_per_m2": 14.8, "asymmetry": 0.91, "Vzz_axis": "towards a neighbouring Sb", "contact_hyperfine_field_T": null}}, "mean_isomer_shift_mm_per_s": -0.47}, "structure": {"cell": {"a": 12.962, "b": 6.17, "c": 6.1}, "sites": [["Yb", "4d", 0.1863, 0.005, 0.25], ["Cr", "4c", 0.5971, 0.25, 0], ["Sb", "4c", 0.9967, 0.25, 0], ["Sb", "4d", 0.2739, 0.4883, 0.25], ["Sb", "4d", 0.4306, 0.1188, 0.25]], "relaxed_in": "r²SCAN", "starting_structure": "a measured one from the Crystallography Open Database"}, "ground_state": {"method": "r²SCAN", "program": "dft", "energy_above_hull_meV_per_atom": 22, "magnetic_order": "antiferromagnetic"}, "notes_on_the_results": {"notes": ["At Sb1 the calculation gives a contact hyperfine field of size 4.7 T.", "At Sb2 the calculation gives a contact hyperfine field of zero.", "At Sb3 the calculation gives a contact hyperfine field of zero.", "By Löwdin's projections, Sb1's valence shell holds 1.56 s and 3.34 p electrons, of which the p orbital along the axis of Vzz holds 1.38 electrons, and the two across it 0.98 each on average; Sb2's valence shell holds 1.52 s and 3.57 p electrons, of which the p orbital along the axis of Vzz holds 0.99 electrons, and the two across it 1.29 each on average; Sb3's valence shell holds 1.63 s and 3.45 p electrons, of which the p orbital along the axis of Vzz holds 1.04 electrons, and the two across it 1.21 each on average. These counts move charge from anions to cations, so they compare only between sites with like neighbours, and to about 0.03 electron. In our tests such counts followed large changes of a gradient, but not always those of about 10%. In a few test crystals an s electron was worth about −19 mm/s of shift, and a p electron +1.", "The remaining notes are on the crystal's structure and ground state.", "r²SCAN puts ytterbium's filled 4f states too high, which often closes a gap. In that functional the crystal's electrons nearly fill whole bands, so the real one may well be a semiconductor.", "Spin–orbit coupling takes the ground state's density of states at the Fermi level from 0.44 to 0.96 per eV per atom. So large a change may come from a sharp peak, and is then unreliable."]}, "run_times": {"this_property": ["r²SCAN single point with electric field gradients, 2 runs (40 atoms, spin-polarised): 3.3 min (50 k-points) and 14 min (100 k-points) on 16 vCPUs (AMD EPYC).", "r²SCAN single point (40 atoms, 98 k-points, spin-polarised): 13 min on 16 vCPUs (AMD EPYC).", "Together these used 7.9 vCPU-hours."]}}